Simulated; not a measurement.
{"formula": "Cu4AuZn4", "space_group": "I4/mmm", "property": "Bader charges", "method": {"name": "r²SCAN, with Bader's analysis of the density", "program": "our DFT code", "known_error": "In our tests on over 100 crystals, our DFT code's and VASP's mean charges of an element differed by 0.01 e in the median, and by about 0.3 e at most, in perchlorates, where our DFT code's match a calculation with all the electrons."}, "notes": ["A Bader charge is not an oxidation state: in a salt it's usually smaller, and in an alloy it also counts how the atoms share the space.", "Our own script averages the atoms' charges, and gives any maximum of the density on a bond between two like atoms of a non-metal or metalloid to those atoms.", "Electrons between the atoms, as in an electride, count as an atom's unless the density has a maximum there.", "The values leave out spin–orbit coupling."], "structure": {"cell": {"a": 7.989, "c": 3.707}, "sites": [["Cu", "8h", 0.3274, 0.3274, 0], ["Au", "2a", 0, 0, 0], ["Zn", "8i", 0.3303, 0, 0]], "relaxed_in": "r²SCAN", "starting_structure": "a calculated one from the Alexandria database"}, "values": {"mean_charges_e": {"Cu": -0.01, "Au": -0.69, "Zn": 0.18}, "mean_basin_volumes_Å3": {"Cu": 12.3, "Au": 18.8, "Zn": 12.6}}, "ground_state": {"method": "r²SCAN", "program": "our DFT code", "energy_above_hull_meV_per_atom": 36, "magnetic_order": "none"}, "run_times": {"this_property": ["Our DFT code, r²SCAN single point with Bader charges (9 atoms, 1,029 k-points): 79 s on 4 vCPUs (Intel Xeon)."]}}